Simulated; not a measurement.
{"formula": "ThO2", "space_group": "Fm-3m", "property": "the bulk modulus, at the volume where the RPA's energy is least", "method": {"name": "the RPA on the bulk modulus, starting from the crystal as relaxed in r²SCAN", "program": "VASP 6.6.1; our DFT code", "by_quantity": ["bulk modulus: RPA"], "in_general": "Exact exchange plus correlation in the random-phase approximation (RPA), on r²SCAN's orbitals (usually PBEsol's with Na), at five volumes, without vibrations. The ground state's method gives the curve's shape. Against measurements listed by Goldzak et al. (2022) and Levämäki et al. (2014), it missed on average by 2% for seven simple insulators, 4% for ten nonmagnetic transition metals and 7% for five soft metals. r²SCAN missed by 3, 8 and 6%. VASP gives the exchange and correlation energies, or our DFT code for a soft metal, and the other repeats them only in a separate check. Our own scripts choose the cells, combine and extrapolate the runs, and fit the curve.", "caveats": ["The error is judged from the energies' scatter and their changes with the settings, and from the error of the volume, on which a modulus depends steeply. It leaves out the RPA's own error."]}, "notes": ["VASP calculated the energy by the RPA, with exact exchange, on r²SCAN's orbitals, at 11.99, 13.26, 14.65, 16.19 and 17.89 Å³ per atom.", "The error is judged from the energies' scatter and their changes with the settings, and from the error of the volume, on which a modulus depends steeply. It leaves out the RPA's own error. The calculations went as far as 125 k-points, with reduced cutoffs on the finest mesh."], "caution": "Some of these results are doubtful; see the notes after them.", "values": {"bulk_modulus_by_the_RPA_in_GPa": 207}, "structure": {"cell": {"a": 5.602}, "sites": [["Th", "4a", 0, 0, 0], ["O", "8c", 0.25, 0.25, 0.25]], "relaxed_in": "r²SCAN", "starting_structure": "a measured one from the Crystallography Open Database"}, "notes_on_the_results": {"notes": ["Bulk modulus by the RPA: 207 ± 10 GPa, at zero pressure and without vibrations. That is at 14.66 Å³ per atom, where its energy is least.", "From the same cells r²SCAN gives 200 GPa, at its own 14.65 Å³ per atom. The two methods' own moduli differ by no more than the error, so this doesn't settle which is the larger.", "At those volumes the RPA's energy lies 440, 101, 0, 85 and 323 meV per atom above the lowest of them, and r²SCAN's figures are 423, 98, 0, 85 and 316.", "r²SCAN's curve is scaled and tilted to fit the RPA's energies, which scatter about it by 1.2 meV per atom. The symmetry is kept, so nothing here tests whether the crystal is stable.", "VASP has no atomic dataset made for the empty states of Th. In our tests with such datasets two programs differed more than usual, and the error allows for that."], "on_the_method": {"caveats": ["VASP has no atomic dataset made for the empty states of Th. In our tests with such datasets two programs differed more than usual, and the error allows for that."], "uncertainty_of_the_calculation": {"bulk modulus": "10 GPa"}}}, "run_times": {"this_calculation": ["Our DFT code, r²SCAN relaxation in a fixed cell, 5 runs (3 atoms, 1,024 k-points, 1 step): 3 to 7 s each on 4 vCPUs, summing to 25 s."]}}